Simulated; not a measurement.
{"material": "amorphous B₄₄Si₂₅Ge₂₃P₈ oxide", "family": "silicate glasses and oxynitrides", "design": {"base": "B", "second": "Si", "second_percent": 25, "third": "P", "third_percent": 8, "fourth": "Ge", "fourth_percent": 23, "nitrogen": 0}, "nominal_atomic_percent": {"B": 15.6, "Ge": 8.16, "O": 64.54, "P": 2.84, "Si": 8.87}, "method": "One cell of this glass, which learned potentials quenched from the melt and DFT then relaxed. One cell's values scatter about the glass's. Springs kept the hot anions from pairing. So fast a quench leaves more disorder than a real glass has, and the composition may really crystallise or unmix. VASP then calculated the cells in r²SCAN+rVV10 at one k-point, without spin. A cell counts as relaxed if no force is over 0.15 eV/Å. A learned potential proposes how the ions follow a strain or a field, and directions in which it slides are pinned. That can leave one cell's modulus a fifth too high. The moduli are Voigt's averages, an upper bound. Neighbours are counted within 1.32 times the cation's usual distance to its three nearest anions, and their means are over the cations. The mean bond length averages each kind of bond's median. The formation energy is from the elements' crystals and molecules, whose runs had their own cutoff and k-meshes, with no correction. The electrons' responses are plain r²SCAN's. The spectrum is of independent electrons on a finer mesh, with the empty bands raised by HSE06's shift. Tauc's line is fitted where α is 30,000 to 200,000 per cm, and no gap is given where it ends well below the cells' lowest transitions. The index is at 633 nm, from ε∞ in a finite field, with that spectrum's dispersion.", "check_against_measurements": {"summary": "Against measurements on dense films and bulk glasses of oxides and oxynitrides, this method's mean error, and its root-mean-square error in a change, were: density 1% low and 5% (45 cases); Young's modulus 18% low and 21% (29 cases); index 1% high and 3% (34 cases); dielectric constant κ 3% low and 37% (76 cases); Tauc gap 13% low and 23% (31 cases, and 1 with no value). Over amorphous materials of all sorts, they were 1% high and 2% for 50 bond lengths, and 1% high and 13% for 53 coordination numbers. No formation energy or thermal conductivity was compared.", "properties": {"density": {"bar": "met", "least_change_taken_as_resolved": "12%"}, "Young's modulus": {"bar": "missed, with an error in a change of 21% (23% among films), against a bar of 11% and 64% for predicting no change", "least_change_taken_as_resolved": "26%"}, "refractive index": {"bar": "missed, with an error in a change of 4.1% among films, against a bar of 3.5% and 19% for predicting no change", "least_change_taken_as_resolved": "7%"}, "dielectric constant κ": {"bar": "missed, with an error in a change of 37% (45% among films), against a bar of 15% and 90% for predicting no change", "least_change_taken_as_resolved": "57%"}, "Tauc gap": {"bar": "missed, with an error in a change of 23%, against a bar of 9% and 39% for predicting no change", "least_change_taken_as_resolved": "26%"}, "mean bond length": {"bar": "missed, with an error in a change of 2.7% among films, against a bar of 2% and 22% for predicting no change", "least_change_taken_as_resolved": "4%"}, "mean coordination number": {"bar": "missed, with an error in a change of 13% (15% among films), against a bar of 10% and 69% for predicting no change", "least_change_taken_as_resolved": "17%"}}}, "atoms_in_the_cell": {"B": 15, "Ge": 8, "O": 64, "P": 3, "Si": 9}, "density_g_per_cm3": 2.686, "youngs_modulus_gpa": 39.639, "mean_coordination": 3.6, "mean_bond_length_angstrom": 1.558, "formation_energy_ev_per_atom": -2.418, "bulk_modulus_gpa": 19.905, "shear_modulus_gpa": 16.967, "failures": [], "structure_from_the_learned_potential": {"cubic_cell_side_angstrom": 10.918, "positions_angstrom": {"B": [[7.384, 2.709, 2.193], [8.411, 9.891, 10.755], [6.908, 10.674, 8.842], [6.943, 10.732, 6.19], [6.934, 3.779, 0.051], [6.408, 4.293, 3.937], [10.055, 10.669, 3.667], [7.486, 8.4, 5.404], [2.886, 9.934, 1.223], [2.591, 3.996, 8.047], [3.944, 7.809, 1.716], [8.968, 7.743, 10.065], [2.003, 2.979, 5.837], [2.031, 5.243, 10.159], [0.835, 1.393, 2.605]], "Ge": [[3.17, 9.879, 5.725], [2.168, 3.261, 1.173], [10.169, 3.496, 5.909], [10.538, 2.159, 8.424], [9.906, 8.128, 7.294], [0.34, 10.754, 6.323], [2.245, 0.899, 10.198], [0.09, 5.742, 4.112]], "O": [[0.21, 4.912, 2.514], [6.252, 10.36, 2.783], [2.869, 6.637, 7.138], [2.0, 1.242, 3.328], [8.609, 8.068, 6.141], [1.649, 6.01, 4.836], [8.844, 2.567, 5.268], [10.5, 1.301, 6.893], [2.116, 8.524, 5.468], [3.849, 4.489, 7.747], [7.264, 2.718, 0.818], [10.614, 10.216, 4.822], [7.366, 2.775, 7.381], [6.973, 7.524, 4.496], [2.82, 8.62, 1.594], [4.367, 7.202, 0.549], [2.034, 0.235, 6.155], [7.154, 3.845, 2.884], [7.991, 6.843, 10.412], [0.743, 2.313, 1.59], [4.648, 6.564, 8.909], [8.03, 10.134, 9.497], [5.702, 5.432, 3.748], [6.538, 4.978, 0.511], [5.702, 9.985, 9.163], [6.609, 1.228, 9.278], [7.295, 10.762, 7.465], [6.366, 3.602, 5.118], [0.809, 3.083, 5.157], [9.831, 5.058, 5.17], [3.94, 10.688, 1.66], [1.997, 3.106, 7.207], [4.593, 7.642, 2.906], [4.231, 9.659, 7.068], [9.53, 7.53, 8.847], [7.745, 1.567, 2.8], [3.157, 2.783, 5.164], [0.255, 7.058, 6.699], [9.203, 8.791, 0.02], [3.301, 0.4, 8.914], [10.879, 6.661, 0.531], [4.067, 10.094, 4.286], [10.648, 0.632, 2.81], [1.883, 4.309, 9.154], [10.809, 9.616, 7.54], [2.01, 4.846, 0.53], [8.819, 10.187, 3.368], [6.848, 9.594, 5.468], [3.109, 3.536, 2.612], [7.066, 3.65, 9.591], [1.928, 10.508, 0.412], [8.036, 10.702, 0.866], [4.655, 1.545, 3.385], [10.291, 7.037, 3.078], [5.324, 6.183, 6.505], [3.043, 2.269, 0.016], [8.962, 2.01, 9.234], [8.901, 5.502, 1.57], [6.706, 0.993, 5.491], [0.699, 1.47, 9.564], [2.269, 6.54, 9.879], [6.912, 7.138, 1.968], [3.426, 8.819, 9.505], [10.284, 3.738, 7.659]], "P": [[4.282, 5.995, 7.49], [10.338, 6.1, 1.762], [7.5, 2.358, 8.853]], "Si": [[3.669, 7.317, 10.002], [4.758, 10.867, 3.056], [7.727, 10.908, 2.414], [4.198, 9.976, 8.667], [1.732, 7.09, 6.067], [7.557, 6.177, 0.877], [3.241, 2.287, 3.624], [6.034, 6.957, 3.324], [7.301, 2.459, 5.753]]}}, "structure_relaxed_by_dft": {"cubic_cell_side_angstrom": 10.931, "positions_angstrom": {"B": [[7.481, 2.818, 1.961], [8.213, 10.166, 10.312], [6.288, 0.031, 8.815], [6.86, 10.716, 6.316], [7.188, 4.025, 10.756], [6.548, 4.268, 3.853], [9.981, 10.704, 3.63], [7.69, 8.323, 5.553], [2.795, 9.855, 1.399], [2.618, 3.895, 8.134], [3.894, 7.716, 1.816], [9.056, 8.066, 9.867], [2.105, 2.908, 5.868], [2.021, 5.114, 10.172], [0.883, 1.441, 2.721]], "Ge": [[3.154, 9.792, 5.727], [2.214, 3.226, 1.226], [10.281, 3.417, 5.938], [10.454, 2.06, 8.502], [10.038, 7.896, 7.205], [0.271, 10.662, 6.266], [1.946, 0.808, 10.376], [0.178, 5.71, 4.149]], "O": [[0.309, 5.045, 2.483], [6.298, 10.352, 2.698], [3.127, 6.576, 7.025], [2.101, 1.236, 3.338], [8.834, 7.632, 5.947], [1.781, 5.868, 4.823], [9.001, 2.499, 5.199], [10.553, 1.183, 6.99], [2.178, 8.396, 5.341], [3.875, 4.457, 7.972], [7.53, 2.954, 0.587], [10.288, 10.208, 4.867], [7.371, 2.689, 7.228], [6.831, 7.845, 4.597], [2.766, 8.527, 1.742], [4.261, 7.087, 0.635], [1.951, 0.126, 5.94], [7.178, 3.93, 2.683], [8.123, 7.435, 10.654], [0.751, 2.404, 1.747], [4.67, 6.615, 8.991], [7.508, 10.312, 9.174], [5.946, 5.481, 3.908], [6.838, 5.243, 0.267], [5.147, 10.413, 9.45], [6.351, 1.53, 9.268], [6.142, 0.141, 7.384], [6.496, 3.4, 4.908], [0.901, 2.988, 5.197], [9.953, 4.987, 5.203], [3.869, 10.584, 1.827], [2.1, 3.023, 7.235], [4.612, 7.565, 2.975], [3.901, 9.473, 7.252], [9.497, 7.376, 8.766], [7.717, 1.61, 2.518], [3.26, 2.754, 5.18], [0.482, 6.878, 6.776], [9.346, 9.363, 10.188], [2.625, 0.2, 8.895], [0.162, 7.036, 0.714], [4.327, 10.056, 4.487], [10.714, 0.712, 2.98], [1.838, 4.139, 9.217], [10.858, 9.436, 7.437], [2.034, 4.799, 0.552], [8.853, 10.224, 3.037], [7.432, 9.5, 6.168], [3.267, 3.493, 2.598], [7.216, 3.842, 9.368], [1.793, 10.459, 0.652], [7.858, 10.73, 0.578], [4.743, 1.466, 3.436], [10.397, 7.106, 3.243], [5.591, 5.903, 6.76], [2.942, 2.119, 0.062], [8.802, 1.885, 9.137], [9.087, 5.74, 1.511], [7.076, 0.771, 5.349], [0.398, 1.517, 9.883], [2.264, 6.387, 9.807], [6.993, 7.184, 2.085], [3.239, 8.745, 9.707], [10.309, 3.636, 7.699]], "P": [[4.425, 5.897, 7.616], [10.505, 6.323, 1.836], [7.416, 2.44, 8.736]], "Si": [[3.599, 7.241, 10.085], [4.82, 10.802, 3.12], [7.707, 0.017, 2.156], [3.771, 9.97, 8.793], [1.913, 6.965, 6.032], [7.731, 6.436, 0.888], [3.355, 2.255, 3.641], [6.102, 7.016, 3.426], [7.445, 2.315, 5.61]]}}, "run_times": ["melt and quench on the learned potential PET-MAD-S 1.6 (with VASP's single points, to correct its pressure), 6 runs (96 to 99 atoms): 6,973 to 16,459 s each on 4 vCPUs (AMD EPYC).", "r²SCAN+rVV10 relaxation in VASP, 6 runs (96 to 99 atoms): 536 to 3,771 s each on 16 vCPUs (AMD EPYC).", "r²SCAN response to a field in VASP, 4 runs (96 to 99 atoms): 1,047 to 2,375 s each on 16 vCPUs (AMD EPYC).", "r²SCAN response to a field in VASP (again, by damped steps, as the Born charges had missed their sum rule), 3 runs (96 to 99 atoms): 1,697 to 2,424 s each on 16 vCPUs (AMD EPYC).", "r²SCAN+rVV10 force constants in VASP, 4 runs (96 to 99 atoms): 1,103 to 1,396 s each on 16 vCPUs (AMD EPYC).", "r²SCAN+rVV10 elastic constants in VASP, 6 runs (96 to 99 atoms): 1,886 to 3,614 s each on 16 vCPUs (AMD EPYC, Intel Xeon).", "HSE06 levels in VASP, 4 runs (96 to 99 atoms): 181 to 223 s each on 16 vCPUs (AMD EPYC).", "r²SCAN optical spectrum in VASP, 4 runs (96 to 99 atoms): 541 to 810 s each on 16 vCPUs (AMD EPYC, Intel Xeon)."]}